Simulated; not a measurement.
{"formula": "RbNpIrO6", "space_group": "Imma", "property": "magnetic ground state among collinear orders", "method": {"name": "r²SCAN", "program": "dft", "known_error": "On compounds of Ce, Yb and the actinides in our tests, it told rightly whether a magnet has a net moment or is an antiferromagnet in 29 of 41, and gave moments to 30 of 43 that have no magnetic order."}, "notes": ["The moments are spins alone, and a site's is that within a sphere whose radius is about 0.4 of its atom's shortest bond. That holds only a third to three quarters of a 4d or 5d ion's spin.", "A label such as O3 counts that element's sites, in the structure's order.", "The values with spin–orbit coupling rest on a further run, with no atom moved and the spins started along c. All the others leave it out. A small change in an actinide's spin doesn't show that the coupling matters little.", "A partly filled 5f shell has several states in r²SCAN, and a calculation can end in one that is up to 0.1 eV per atom above the lowest, with another gap and another ranking of the magnetic orders.", "The moments on neptunium are the spins alone, without the orbital moment, which opposes the spin and is usually as large or larger. The real moments on neptunium, and their order, may be quite different, or they may vanish.", "r²SCAN puts the filled 5f levels of neptunium too high and the empty ones too low, so the real gap may be much wider than r²SCAN's, as it was by 1.5 to 2 eV in our tests of three dioxides.", "The magnetic orders were compared without spin–orbit coupling, which is strong on Ir, and can change which is lowest."], "caution": "Some of these results are doubtful; see the notes after them.", "structure": {"cell": {"a": 7.16, "b": 7.767, "c": 10.546}, "sites": [["Rb", "4e", 0, 0.25, 0.6168], ["Np", "4a", 0, 0, 0], ["Ir", "4c", 0.25, 0.25, 0.25], ["O", "4e", 0, 0.25, 0.2964], ["O", "4e", 0, 0.25, 0.9232], ["O", "16j", 0.2059, 0.0689, 0.1236]], "relaxed_in": "r²SCAN", "starting_structure": "a calculated one from the Alexandria database"}, "values": {"magnetic_order": "antiferromagnetic", "kind_of_order_is_decided_in_this_method": true, "net_moment_μB_per_formula_unit": 0.0, "site_moments_μB": {"Np": [1.02, -1.02], "Ir": [0.44, -0.44], "O3": [0.07, -0.07, 0.0]}, "with_spin_orbit": {"sizes_of_spin_moments_μB": {"Np": 0.94, "Ir": 0.01}}, "without_it_on_the_same_k_points": {"sizes_of_spin_moments_μB": {"Np": 1.02, "Ir": 0.45}}, "list_of_orders": [{"order": "the ground state's order (spins opposed in all of the Ir–Ir pairs at 3.58 Å, half of the Ir–Np pairs at 3.73 Å, all of the Np–Np pairs at 3.88 Å and all at 6.37 Å)", "energy_meV_per_magnetic_atom": -13.9}, {"order": "spins opposed in all of the Ir–Ir pairs at 3.58 Å, half of the Ir–Np pairs at 3.73 Å, none of the Np–Np pairs at 3.88 Å and none at 6.37 Å", "energy_meV_per_magnetic_atom": -11.4}, {"order": "Ir opposed to Np (spins opposed in none of the Ir–Ir pairs at 3.58 Å, all of the Ir–Np pairs at 3.73 Å, none of the Np–Np pairs at 3.88 Å and none at 6.37 Å)", "energy_meV_per_magnetic_atom": -5.3}, {"order": "parallel spins", "energy_meV_per_magnetic_atom": 0}]}, "ground_state": {"method": "r²SCAN", "program": "dft", "energy_above_hull_meV_per_atom": 58}, "notes_on_the_results": {"notes": ["By their coarse meshes of k-points, the list's energies can be several meV off.", "Spins are opposed in all of the Ir–Ir pairs at 3.58 Å and in half of the Ir–Np pairs at 3.73 Å. The spins form alternating (110) layers, 2.6 Å apart. The pairs that O bridges at over 140° are Ir–O–Ir at 3.58 Å (149°), all opposed.", "This is the lowest state found from 12 collinear starts. The list's distances and energies, per Np or Ir atom, are from rougher runs with fewer k-points, on the structure relaxed from parallel spins. With the two compared states relaxed and with the full k-points, this state lies 18.1 meV per Np or Ir atom below parallel spins. The list leaves out further states, from −5.2 up."]}}